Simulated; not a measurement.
{"material": "PtPb4", "space_group": "P4/nbm (125)", "method": "Plane-wave PAW DFT in our DFT code, on a perfect, fully ordered crystal, which may really be disordered, or stable only at another pressure or temperature. The main method, r²SCAN, relaxed it at 0 K within its space group, and searched its primitive cell for a lower electronic or magnetic state. Its Fermi surface is in r²SCAN, PBEsol, LAK (the meta-GGA of Lebeda, Aschebrock and Kümmel), HSE06 and r²SCAN with spin–orbit coupling, all from that structure and any moments, with no further search. Spin–orbit coupling is left out unless it's named. The interpolated bands were cut into sheets at a row of energies, for a thermal mean at 295 K, and Chambers's formula was summed over the electrons' semiclassical orbits on them, without magnetic breakdown. Except in any section on phonons, the scattering isn't calculated. Every state is assumed to have either the same mean free path λ or the same relaxation time, whose size then cancels from the weak-field Hall coefficient. In r²SCAN, PBEsol, LAK, HSE06 and r²SCAN with spin–orbit coupling the sheets are the program's coarser ones, since the run with the usual ones failed. The Hall tensors for assumed scattering in r²SCAN, PBEsol, LAK, HSE06 and r²SCAN with spin–orbit coupling, at 295 K, and any bands' parts of them, come instead from further runs, in which our own code summed the weak-field limit of Chambers's formula over the sheets' triangles, with no orbits. Those sheets were cut at the usual accuracy, though in PBEsol, LAK, HSE06 and r²SCAN with spin–orbit coupling without the program's optional refinement.", "definitions": "The Hall tensor R is that of E = (R B) × J, and is negative for electrons. Its mean is a third of its trace. The Hall density is 1/|eR|, from that mean, and counts the carriers only for a single round pocket. ρλ is the resistivity times an equal path, and its mean is that of the mean conductivity. The Hall mobility is the size of the mean R over the mean resistivity, so in an anisotropic metal it mixes directions. It's left out where the anisotropy is extreme, or puts it above the mobility for every choice of axes. The ballistic conductance is per area of the named plane. x lies along a, y in the plane of a and b, and z at right angles to both.", "tests": "Our tests, as shares of a Hall tensor's largest component (or of 0.5e-10 m³/C, if that is more), for assumed scattering: in the main method, finer meshes and sheets moved about 4,000 metals' tensors at 0 K by a median 0.3%, about one in 100 by over 10%, and the worst by 56%. Our own sum over the triangles stands in for the orbits where the usual sheets failed, where ρλ differs over tenfold between directions, or where the tensors at 0 and 295 K lie very far apart. In PBEsol, VASP with BoltzTraP2 repeated 131 cells of up to 8 atoms within a median 2.5% for equal paths and 5% for equal times, though a tenth were over about 20% off, and the worst 73%. The finer settings moved the mean transverse magnetoresistance at 100 T nm by a median 0.3% of itself and up to 20%, where it's over 0.001%. HSE06's k-mesh is twice as coarse as the others', and neither it nor the phonons' meshes were tested.", "lab_check": "Our Hall coefficients missed their lab check, which was fixed beforehand for equal paths. In 15 nonmagnetic compounds at room temperature, two of them silicides and none an aluminide, the main method's differed from the measured ones by a median 59%, with one sign wrong, and 5 of 14 elements' signs were wrong too. For equal times the compounds' differed by 57%, with no sign wrong. With the phonons' own scattering they differed by 39%, with no sign wrong, in the 14 that gave a value. Most of the measurements are of films or were read off figures, and three doubtful ones were left out. Other studies of three of our worst misses, which we looked for only afterwards, differ from those used by up to tenfold and lie nearer to ours, so these figures may overstate our errors up to twofold.", "series": ["The Pb–Pt system: Hall coefficients"], "doubts": ["Some of these results are doubtful; see the notes after them."], "with_the_phonons'_scattering": "Its phonons weren't calculated, so its stability is unchecked too.", "Hall_coefficient_at_295_K_for_assumed_scattering_1e-10_m3_C": {"r²SCAN": {"equal_mean_free_paths": {"field along a": -2.23, "field along c": -4.52, "mean": -2.99}, "equal_relaxation_times": {"field along a": 1.62, "field along c": -2.8, "mean": 0.148}}, "PBEsol": {"equal_mean_free_paths": {"field along a": -2.34, "field along c": -4.91, "mean": -3.2}, "equal_relaxation_times": {"field along a": 1.39, "field along c": -2.82, "mean": -0.016}}, "LAK": {"equal_mean_free_paths": {"field along a": -2.52, "field along c": -4.57, "mean": -3.21}, "equal_relaxation_times": {"field along a": 1.57, "field along c": -3.37, "mean": -0.079}}, "HSE06": {"equal_mean_free_paths": {"field along a": -2.44, "field along c": -4.57, "mean": -3.15}, "equal_relaxation_times": {"field along a": 1.01, "field along c": -2.68, "mean": -0.219}}, "r²SCAN with spin–orbit coupling": {"equal_mean_free_paths": {"field along a": -4.75, "field along c": -3.51, "mean": -4.34}, "equal_relaxation_times": {"field along a": 1.52, "field along c": -3.39, "mean": -0.114}}}, "its_mean_for_equal_paths": {"sign": "All 5 methods with a value have it negative, though they share that assumption.", "range_across_methods_1e-10_m3_C": 1.35, "as_percent_of_their_mean_size": 40.0, "equal_times_give_the_opposite_sign_in": ["r²SCAN"]}, "from_that_mean": {"PBEsol": {"sign": "as of electrons", "Hall_density_1e22_per_cm3": 1.95, "Hall_density_per_atom": 0.538, "Hall_mobility_for_each_nm_of_path_cm2_V_s": 2.07}, "LAK": {"sign": "as of electrons", "Hall_density_1e22_per_cm3": 1.95, "Hall_density_per_atom": 0.537, "Hall_mobility_for_each_nm_of_path_cm2_V_s": 1.91}, "HSE06": {"sign": "as of electrons", "Hall_density_1e22_per_cm3": 1.98, "Hall_density_per_atom": 0.547, "Hall_mobility_for_each_nm_of_path_cm2_V_s": 2.06}, "r²SCAN with spin–orbit coupling": {"sign": "as of electrons", "Hall_density_1e22_per_cm3": 1.44, "Hall_density_per_atom": 0.397, "Hall_mobility_for_each_nm_of_path_cm2_V_s": 2.07}}, "by_band_in_r²SCAN_for_equal_paths": {"about": "The bands near the Fermi level, upwards in energy, but for those with next to no part. Two that a screw axis sticks together on a face of the zone count as one.", "bands": [{"percent_of_the_conductivity": 0.2, "part_of_the_mean_Hall_coefficient_1e-10_m3_C": 0.194}, {"percent_of_the_conductivity": 11.0, "part_of_the_mean_Hall_coefficient_1e-10_m3_C": 2.4}, {"percent_of_the_conductivity": 36.9, "part_of_the_mean_Hall_coefficient_1e-10_m3_C": 1.11}, {"percent_of_the_conductivity": 42.2, "part_of_the_mean_Hall_coefficient_1e-10_m3_C": -4.83}, {"percent_of_the_conductivity": 9.7, "part_of_the_mean_Hall_coefficient_1e-10_m3_C": -1.86}]}, "magnetoresistance": {"about": "The rise of the resistivity in a field, in % and to no finer than 0.001, for equal paths. It depends only on the field times the path. A mean is over fields and currents along x, y and z. These values have no lab check.", "transverse_mean": {"r²SCAN": {"100 T nm": 5.5, "1000 T nm": 100.0}, "PBEsol": {"100 T nm": 5.6, "1000 T nm": 100.0}, "LAK": {"100 T nm": 5.2, "1000 T nm": 100.0}, "HSE06": {"100 T nm": 5.6, "1000 T nm": 100.0}, "r²SCAN with spin–orbit coupling": {"100 T nm": 3.3, "1000 T nm": 84.0}}, "longitudinal_mean": {"r²SCAN": {"100 T nm": 2.9, "1000 T nm": 33.0}, "PBEsol": {"100 T nm": 3.0, "1000 T nm": 35.0}, "LAK": {"100 T nm": 2.7, "1000 T nm": 32.0}, "HSE06": {"100 T nm": 3.1, "1000 T nm": 36.0}, "r²SCAN with spin–orbit coupling": {"100 T nm": 1.5, "1000 T nm": 28.0}}, "in_r²SCAN_at_100_T_nm": {"field along x": {"current along x": 3.4, "current along y": 6.6, "current along z": 5.7}, "field along y": {"current along x": 6.6, "current along y": 3.4, "current along z": 5.7}, "field along z": {"current along x": 4.3, "current along y": 4.3, "current along z": 1.9}}}, "Fermi_surface": {"r²SCAN": {"rho_lambda_1e-16_ohm_m2": {"along a": 16.4, "along c": 15.1, "mean": 16.0}, "mean_speed_1e5_m_s": 7.4, "ballistic_conductance_1e15_S_m2": {"(001)": 0.469, "(100)": 0.448, "(110)": 0.453, "(101)": 0.483, "(111)": 0.479}}, "PBEsol": {"rho_lambda_1e-16_ohm_m2": {"along a": 16.1, "along c": 14.3, "mean": 15.4}, "mean_speed_1e5_m_s": 7.29, "ballistic_conductance_1e15_S_m2": {"(001)": 0.494, "(100)": 0.46, "(110)": 0.464, "(101)": 0.502, "(111)": 0.497}}, "LAK": {"rho_lambda_1e-16_ohm_m2": {"along a": 16.8, "along c": 16.7, "mean": 16.8}, "mean_speed_1e5_m_s": 7.24, "ballistic_conductance_1e15_S_m2": {"(001)": 0.431, "(100)": 0.431, "(110)": 0.439, "(101)": 0.454, "(111)": 0.454}}, "HSE06": {"rho_lambda_1e-16_ohm_m2": {"along a": 15.9, "along c": 14.2, "mean": 15.3}, "mean_speed_1e5_m_s": 8.33, "ballistic_conductance_1e15_S_m2": {"(001)": 0.495, "(100)": 0.463, "(110)": 0.466, "(101)": 0.507, "(111)": 0.501}}, "r²SCAN with spin–orbit coupling": {"rho_lambda_1e-16_ohm_m2": {"along a": 22.8, "along c": 18.1, "mean": 21.0}, "mean_speed_1e5_m_s": 5.63, "ballistic_conductance_1e15_S_m2": {"(001)": 0.378, "(100)": 0.325, "(110)": 0.339, "(101)": 0.373, "(111)": 0.368}}}, "at_0_K": {"Hall_coefficient_1e-10_m3_C": {"r²SCAN": {"equal_mean_free_paths": {"field along a": -3.42, "field along c": -6.34, "mean": -4.4}, "equal_relaxation_times": {"field along a": 0.886, "field along c": -3.2, "mean": -0.475}}}, "largest_change_of_a_component_with_finer_meshes_and_sheets_in_r²SCAN": {"equal_mean_free_paths": {"1e-10_m3_C": 0.021, "percent_of_the_largest_component": 0.3}, "equal_relaxation_times": {"1e-10_m3_C": 0.008, "percent_of_the_largest_component": 0.2}}}, "copper_calculated_likewise": {"Hall_coefficient_at_295_K_1e-10_m3_C": {"with_the_phonons'_scattering": {"r²SCAN": -0.399, "PBEsol": -0.389, "RPBE": -0.477}, "equal_mean_free_paths": {"r²SCAN": -0.357, "PBEsol": -0.358, "LAK": -0.35, "HSE06": -0.375}, "equal_relaxation_times": {"r²SCAN": -0.452, "PBEsol": -0.453, "LAK": -0.444, "HSE06": -0.472}}, "transverse_magnetoresistance_at_100_T_nm_percent": {"r²SCAN": 0.027, "PBEsol": 0.027, "LAK": 0.027, "HSE06": 0.028}}, "structure_in_r²SCAN": {"conventional_cell": {"lengths_A": [6.7501, 6.7501, 6.0582], "angles_deg": [90.0, 90.0, 90.0]}, "primitive_vectors_A": [[6.7501, 0.0, 0.0], [0.0, 6.7501, 0.0], [0.0, 0.0, 6.0582]], "fractional_sites": [["Pt", 0.0, 0.0, 0.0], ["Pt", 0.5, 0.5, 0.0], ["Pb", 0.8259, 0.6741, 0.2509], ["Pb", 0.1741, 0.3259, 0.2509], ["Pb", 0.3259, 0.8259, 0.2509], ["Pb", 0.6741, 0.1741, 0.2509], ["Pb", 0.1741, 0.6741, 0.7491], ["Pb", 0.8259, 0.3259, 0.7491], ["Pb", 0.6741, 0.8259, 0.7491], ["Pb", 0.3259, 0.1741, 0.7491]]}, "notes_on_the_results": {"doubts": ["In HSE06 the program warned of a possible lower state, with a gap or unpaired spins, though true metals can get that warning too. None was searched for.", "The mean Hall coefficient's sign depends on the scattering: r²SCAN's for equal paths is the opposite of that for equal times, and so may be wrong."]}, "run_times": ["r²SCAN relaxation of the crystal, with a search for lower electronic states, in our DFT code (10 atoms): 104 s on 32 vCPUs (AMD EPYC).", "r²SCAN Fermi sheets at 295 K, with their orbits in a magnetic field, in our DFT code, in which at least one calculation stopped for want of memory: 68 s on 16 vCPUs (Intel Xeon).", "r²SCAN Fermi sheets at 295 K, with their orbits in a magnetic field, in our DFT code (10 atoms): 86 s on 16 vCPUs (AMD EPYC).", "r²SCAN Fermi sheets at 0 K, with their orbits in a magnetic field, in our DFT code, 2 runs (10 atoms): 53 to 89 s each on 16 vCPUs (AMD EPYC, Intel Xeon).", "PBEsol Fermi sheets at 295 K, with their orbits in a magnetic field, in our DFT code, in which at least one calculation stopped for want of memory: 68 s on 16 vCPUs (Intel Xeon).", "PBEsol Fermi sheets at 295 K, with their orbits in a magnetic field, in our DFT code (10 atoms): 75 s on 16 vCPUs (Intel Xeon).", "LAK Fermi sheets at 295 K, with their orbits in a magnetic field, in our DFT code, in which at least one calculation stopped for want of memory: 40 s on 16 vCPUs (AMD EPYC).", "LAK Fermi sheets at 295 K, with their orbits in a magnetic field, in our DFT code (10 atoms): 45 s on 16 vCPUs (AMD EPYC).", "HSE06 Fermi sheets at 295 K, with their orbits in a magnetic field, in our DFT code, in which at least one calculation stopped for want of memory: 119 s on 16 vCPUs (AMD EPYC).", "HSE06 Fermi sheets at 295 K, with their orbits in a magnetic field, in our DFT code (10 atoms): 125 s on 16 vCPUs (Intel Xeon).", "r²SCAN with spin–orbit coupling Fermi sheets at 295 K, with their orbits in a magnetic field, in our DFT code, in which at least one calculation stopped for want of memory: 139 s on 16 vCPUs (AMD EPYC).", "r²SCAN with spin–orbit coupling Fermi sheets at 295 K, with their orbits in a magnetic field, in our DFT code (10 atoms): 98 s on 16 vCPUs (AMD EPYC).", "r²SCAN Fermi sheets at 295 K, for the sum over their triangles, in our DFT code (10 atoms): 412 s on 16 vCPUs (AMD EPYC 9755).", "PBEsol Fermi sheets at 295 K, for the sum over their triangles, in our DFT code (10 atoms): 102 s on 16 vCPUs (AMD EPYC).", "LAK Fermi sheets at 295 K, for the sum over their triangles, in our DFT code (10 atoms): 42 s on 16 vCPUs (AMD EPYC).", "HSE06 Fermi sheets at 295 K, for the sum over their triangles, in our DFT code (10 atoms): 144 s on 16 vCPUs (AMD EPYC).", "r²SCAN with spin–orbit coupling Fermi sheets at 295 K, for the sum over their triangles, in our DFT code (10 atoms): 111 s on 16 vCPUs (AMD EPYC)."]}